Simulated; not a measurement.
{"property": "adsorption energy", "adsorbate": "H2Se", "adsorbate_name": "hydrogen selenide", "adsorbate_formula": "H2Se", "surface": "bare Rh(111)", "series": ["Adsorption of the hydrides of Ge, As, Se and Br on bare Rh(111), changing the element", "Adsorption of the hydrides of group 16 on bare Rh(111), changing the element", "Adsorption of H2Se on the close-packed faces of bare metals, changing the metal"], "definition": "The energy of the slab with one adsorbate, less those of the relaxed clean slab and the free adsorbate, so that a negative one means binding. It has no zero-point, thermal or spin–orbit term.", "method": "Plane-wave PAW DFT, with a dipole correction and Gaussian smearing of 0.2 eV, extrapolated to none. r²SCAN+rVV10 relaxed the slabs at a cutoff of 570 eV with a shifted 2×2 mesh, and their energies are single points with a Γ-centred 3×3 mesh. rev-vdW-DF2, vdW-DF2 and RPBE each relaxed the lowest structure and its references again, with no search of its own (so a looser form may be lower in it) and with the slab scaled to its own lattice, at 510 eV (570 for vdW-DF2). The free adsorbate is in a box, at Γ with 0.01 eV of smearing. The DFT code's cutoffs are the middle of a smooth edge, and its single points have its search for lower electronic states. The slab's runs have no spin, though r²SCAN+rVV10 would lower the clean one's free energy at this smearing by 0.10 eV by making it magnetic, which is probably an artefact.", "slab": "The slab was cut from the bulk crystal, with 4 atomic layers. The lowest 2 are held at the bulk's places. Its cell has 64 Rh, and one adsorbate on one side, which is 1.01 per nm².", "search": "The learned potential PET-MAD with D3 and another learned potential proposed poses from 208 starts and 24 further moves. DFT took a few steps in 12 trials, and went on to relax 5. The search was for the whole molecule, and didn't look for its reactions, whose products may lie much lower. Starts were put in contact, so a barrier may lie between the gas and a structure here.", "known_errors": "Against 16 measured energies of NH₃ and small organic molecules on Cu, Ag, Au and Pt, r²SCAN+rVV10 failed our check. It missed them by 0.22 eV on average (31% of their mean), always binding too strongly, and changes between like cases by 0.22 eV (42%). The other methods' errors in the energies were 11% in rev-vdW-DF2, 34% in vdW-DF2 and 55% in RPBE (4 cases). None of those adsorbates had Se. Against the RPA on its own structures, on Cu, Ru, Mo and TiN, r²SCAN+rVV10 bound molecules more strongly by 0.42 eV on average (44%, in 38 cases), and atoms and radicals by 0.45 eV (12%, in 17). rev-vdW-DF2 did so by 21% and 13%. In 70 random cases, two searches that were at least as thorough as this one differed by over 0.05 eV in five (by up to 1.2 eV, or about 50%), and in a sixth only one of them found a minimum with the molecule whole. So a lower structure is missed in a few per cent or more. In 25 cases, 1.3 to 2 times the area moved the energy by 0.02 eV on average (1%), and 0.19 at most. On ten metallic faces two more held layers moved CO's and O's energies by 0.06 eV on average (2%), and by 0.13 at most.", "adsorption_energy_eV": {"r²SCAN+rVV10": -1.25, "rev-vdW-DF2": -1.13, "vdW-DF2": -0.75, "RPBE": -0.55}, "agreement": "The 4 functionals agree on the sign. They span 0.70 eV, or 56% of r²SCAN+rVV10's value.", "lower_product_from_another_start": {"about": "So in r²SCAN+rVV10 the whole adsorbate is at best metastable. The barrier to this wasn't calculated and may be high, and other products may lie lower.", "binding": "It is split into Se (bonded to the surface's Rh) and 2 × H (bonded to the surface's Rh). Within the adsorbate 2 Se–H bonds opened.", "energy_from_the_same_zero_eV": {"r²SCAN+rVV10": -4.06, "rev-vdW-DF2": -3.73, "vdW-DF2": -2.67, "RPBE": -2.97}}, "log10_of_the_desorption_rate_per_s": {"about": "Only an estimate, which takes the binding energy for the barrier. Its prefactor of 1e15 per second is assumed, and could be off by two or three powers of ten. Each 0.1 eV of error in the energy is about another, and r²SCAN+rVV10 mostly binds too strongly, so the true rate is probably higher, and may lie outside the range. A reaction may come first.", "150 °C": {"r²SCAN+rVV10": 0, "range_over_the_functionals": [0, 8]}, "300 °C": {"r²SCAN+rVV10": 4, "range_over_the_functionals": [4, 10]}}, "in_r²SCAN+rVV10": {"geometry": {"about": "A bond here is a distance within 0.4 Å of the sum of two covalent radii, or 0.3 Å with H.", "binding": "Its Se is bonded to 1 Rh of the surface.", "bonds_to_the_surface": {"adsorbate Se (which had bonds to 2 H) to surface Rh": {"ang": [2.4], "bond_index_ICOBI": [0.47]}}, "height_of_its_lowest_Se_over_the_outermost_Rh_ang": 2.51, "its_most_changed_bonds_free_and_adsorbed_ang": {"Se–H": [[1.463, 1.485], [1.463, 1.484]]}, "angles_free_and_adsorbed_deg": {"at its bonded Se": [[90.7], [90.1]]}, "largest_move_in_the_slab_but_for_H_ang": {"Rh": 0.12}, "shortest_distance_to_its_periodic_images_ang": 8.7}, "parts_of_the_energy_eV": {"straining_the_slab": 0.06, "straining_the_adsorbate": 0.01, "joining_the_two_in_those_shapes": -1.32}, "rVV10's_term_within_the_whole_eV": -0.27, "bader_charges_e": {"net_on_the_adsorbate's_atoms": 0.23, "at_its_closest_bonds_before_and_after": {"adsorbate Se (which had bonds to 2 H)": [0.15, 0.34], "surface Rh": [-0.06, -0.05]}}, "dipole_of_the_free_adsorbate_debye": 0.66, "work_function_clean_and_covered_eV": [5.23, 4.53], "d_band_centre_of_the_clean_site_from_the_fermi_level_eV": {"Rh": -1.91}, "vibrations": {"about": "Harmonic and unscaled. The slab is fixed but for atoms bonded to the adsorbate (unless 6.5 or more times as heavy as their partner), so some modes are partly the slab's. The zero-point change is with all of it fixed. The adsorbed list has only modes with over 12% of their kinetic energy on the adsorbate. Modes against the surface are rough, and those under 100 cm⁻¹ aren't listed.", "free_per_cm": [2440, 2426, 1061], "adsorbed_per_cm": [2260, 2255, 1008, 516, 489, 213], "change_of_zero_point_energy_on_adsorption_eV": 0.05}, "structure": {"about": "In Å, from the slab's nearest atom, with z along the outward normal.", "cell_ang": [[10.714, 0.0, 0.0], [-5.357, 9.279, 0.0], [0.0, 0.0, 23.0]], "adsorbate": ["Se 0.03 0.00 2.40", "H -0.66 1.28 2.73", "H -1.20 -0.76 2.73"], "nearest_atoms_of_the_slab": ["Rh 0.00 0.00 0.00", "Rh -1.35 2.34 -0.12", "Rh -1.35 -2.33 -0.12", "Rh -2.70 0.00 -0.12", "Rh 1.35 2.33 -0.12", "Rh 2.70 0.00 -0.12", "Rh 1.35 -2.34 -0.12", "Rh -4.02 -2.32 -0.12", "Rh 0.00 4.64 -0.12", "Rh -4.02 2.32 -0.11"]}}, "as_the_other_functionals_relaxed_it": {"rev-vdW-DF2": {"lattice_longer_by_percent": 0.6, "bond_from_its_Se_to_Rh_ang": 2.43}, "vdW-DF2": {"lattice_longer_by_percent": 4.3, "bond_from_its_Se_to_Rh_ang": 2.54}, "RPBE": {"lattice_longer_by_percent": 1.7, "bond_from_its_Se_to_Rh_ang": 2.46}}, "orbital_levels_from_the_vacuum_eV": {"about": "An empty level within 1.2 eV of the vacuum is left out.", "r²SCAN+rVV10": {"free_adsorbate": {"highest_filled": -6.19}}}, "runs_below": "They are those on the slab with its adsorbate, and any that ran out of memory. The references' had like inputs, and are left out with their warnings. The first steps were stopped after six on purpose, which the DFT code can call a failure.", "run_times": ["relaxations with a learned potential, and not DFT (67 atoms): 14 s on one shared H100.", "search for poses with the learned potential PET-MAD-S 1.6.0 and D3 (67 atoms): 582 s on 16 vCPUs (AMD EPYC).", "r²SCAN+rVV10 first steps from several poses in the DFT code, 4 runs (67 atoms): 358 to 800 s each on 8 vCPUs (AMD EPYC, Intel Xeon).", "r²SCAN+rVV10 relaxation, 4 runs (67 atoms): 87 to 380 s each on 8 vCPUs (AMD EPYC, Intel Xeon).", "r²SCAN+rVV10 forces at displaced structures, for vibrations, in the DFT code (67 atoms): 2,209 s on 8 vCPUs (Intel Xeon).", "r²SCAN+rVV10 single point, 4 runs (67 atoms): 276 to 830 s each on 8 vCPUs (AMD EPYC, Intel Xeon).", "rev-vdW-DF2 relaxation, 2 runs (67 atoms): 76 to 316 s each on 8 vCPUs (AMD EPYC, Intel Xeon).", "rev-vdW-DF2 single point, 2 runs (67 atoms): 80 to 304 s each on 8 vCPUs (AMD EPYC, Intel Xeon).", "vdW-DF2 relaxation, 2 runs (67 atoms): 119 to 142 s each on 8 vCPUs (AMD EPYC, Intel Xeon).", "vdW-DF2 single point, 2 runs (67 atoms): 79 to 104 s each on 8 vCPUs (AMD EPYC).", "RPBE relaxation, 2 runs (67 atoms): 68 to 118 s each on 8 vCPUs (AMD EPYC).", "RPBE single point, 2 runs (67 atoms): 97 to 136 s each on 8 vCPUs (AMD EPYC)."]}